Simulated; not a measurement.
{"step": "Si–H → bare Si + H in a nearby bond, in a cell of charge +1", "site": "a dangling bond on Si, backed by two O and one Ge", "place": "1.1 Å into the amorphous SiO₂ from interface 2, Ge(001) under SiO₂", "stack": "SiO₂ on Ge(001)", "series": ["H that leaves one passivated site, to end in a nearby bond (at H101, a dangling bond on Si, backed by two O and one Ge) in a stack of SiO₂ on Ge(001), by the charge", "the step X–H → bare X + H in a nearby bond, in a cell of charge +1 (X is the site's own atom), at the dangling bonds in a stack of SiO₂ on Ge(001)"], "model": "The clean cell has 201 atoms and is 11.4 × 11.4 Å in the plane. It repeats 17 Å of Ge and 12 Å of amorphous SiO₂, with no vacuum. In the plane the Ge has r²SCAN's lattice constant (a = 5.677 Å). The film is one small, fully bonded network of about 2.2 g/cm³, which stands in for the glass. The channel's atoms with one, two and three bonds to O number 2, 5 and 0 at interface 1, and 2, 6 and 0 at interface 2. The cell is one of 48 networks that were annealed by switching bonds under a model of springs, with four H atoms on chosen sorts of site. The learned potential PET-MAD relaxed the lowest, and r²SCAN chose among eight for a low energy, a clean gap, a small field in the channel and a usual density. The cell was aged until 47 anneals and pushes with PET-MAD proposed nothing that r²SCAN put 0.01 eV lower. r²SCAN then relaxed its atoms and its period. A real interface has many local structures, and this is only one.", "method": "Plane-wave PAW DFT in our DFT code, with waves that fade out about a cutoff of 510 eV and end at 561, the one k-point (¼, ¼, ¼) and 0.01 eV of Gaussian smearing. A model of springs sketched routes for this step, with its possible partners and the sides from which they meet. PET-MAD and another learned potential followed those, and proposed 2 routes. The meta-GGA r²SCAN took a single point at each one's top, and relaxed the ends of each, with all atoms free in a fixed lattice. It ran a climbing-image nudged elastic band of five inner images on 2 of them, and the one with about the lowest top is given, with a preference for the named bonds and for low ends. The screened hybrid HSE06 then relaxed that route's ends and band again. The values in the double range-separated hybrid HISS are single points on HSE06's structures. A charge's periodic images are removed by this study's own solution of Komsa and Pasquarello's model for layered dielectrics. A band edge is the bulk's in the same functional, lined up by the potential in its layer. Every functional's start, top and end were solved with a search for lower electronic states. This is one step at one site of one model, and another mechanism can be lower. The energies have no vibrations, tunnelling or temperature.", "known_errors": "Against 10 measured activation energies of H₂'s reaction with dangling bonds and of the H's loss, with zero-point terms, HSE06 was 0.35 eV off on average (16% of their size). That missed our marks, but beat predicting no change between like cases. The others' mean misses were: HISS 0.36 eV (17%), r²SCAN 0.39 eV (18%). At the Si and Ge of a channel, its barriers counted from H₂ in the gas were on average 0.33 eV too low (21%), and its energies to free an H atom 0.48 eV too high (18%). Some of the measured barriers count from H₂ dissolved in the oxide, which could move that first error by 0.1 eV (6%) either way. Those are all in Si, SiGe, SiC or SiO₂, and no other material's, passivant's or step's energy was checked. In 162 cases drawn at random, a wider search from another seed found a top over 0.1 eV lower in r²SCAN for 11, by up to 1.05 eV (65% of its barrier). In 124 cases, VASP's r²SCAN barrier on the same structures differed by 0.01 eV on average (0.9%).", "notes": ["In HSE06 the path from the end has to climb at least 0.85 eV out of a well past the top, which is more than its barrier. So no rate is given that way.", "In HSE06 the path passes a well of at least 0.85 eV, so it is more than one step, and only one of its tops was climbed.", "In r²SCAN the path from the end has to climb at least 0.84 eV out of a well past the top, which is more than its barrier. So no rate is given that way.", "In r²SCAN the path passes a well of at least 0.84 eV, so it is more than one step, and only one of its tops was climbed.", "In HSE06, HISS and r²SCAN the start has a hole in the stack's own bands, or on atoms further from the site. Its energy then may depend on this thin cell, so no barrier or reaction energy uses it."], "conventions": "The reaction energy is the end's less the start's. Each is this route's own local minimum, with the reactants or the products side by side, and their lowest form can lie well under it. Atoms keep their numbers in the clean stack, but for added ones and the site's own H, which follow those, and z runs across the layers. Each near atom is given in one periodic image, so a bond may cross the cell's edge. An IAO charge is an atom's charge in our DFT code's intrinsic atomic orbitals. This thin cell's gap is wider than the bulk's, so it can hold a carrier on atoms that it would leave in a thick layer.", "bonds_in_HSE06": {"broken": ["Ge8–Ge11", "Si100–H202"], "formed": ["Ge8–H202", "Ge11–H202"]}, "reverse_barrier_eV": {"HSE06": 0.29, "HISS": 0.34, "r²SCAN": 0.26}, "eV over the neutral passivated site alone and a hole at the valence edge of Ge": {"top": {"HSE06": 2.54, "HISS": 2.56, "r²SCAN": 2.57}, "end": {"HSE06": 2.25, "HISS": 2.21, "r²SCAN": 2.3}}, "paths": {"HSE06": {"distance_along_it_angstrom": [0.0, 2.43, 4.92, 6.97, 8.82, 10.81, 11.62], "uncorrected_energy_eV": [0.0, 1.16, 0.31, 1.16, 0.69, 2.17, 1.9], "lengths_angstrom": {"Ge8–Ge11": [2.55, 2.57, 2.48, 2.5, 3.48, 3.37, 3.4], "Ge8–H202": [3.21, 2.73, 2.36, 1.53, 1.53, 1.64, 1.77], "Ge11–H202": [4.42, 4.48, 4.81, 3.37, 2.4, 1.82, 1.67], "Si100–H202": [1.48, 1.46, 1.47, 2.42, 3.15, 3.11, 3.09]}}, "r²SCAN": {"distance_along_it_angstrom": [0.0, 2.58, 4.97, 7.35, 9.53, 11.39, 12.31], "uncorrected_energy_eV": [0.0, 1.08, 0.43, 1.65, 0.81, 2.2, 1.96], "lengths_angstrom": {"Ge8–Ge11": [2.55, 2.58, 2.48, 2.61, 3.47, 3.38, 3.4], "Ge8–H202": [3.2, 2.81, 2.38, 1.64, 1.54, 1.63, 1.76], "Ge11–H202": [4.42, 4.65, 4.82, 3.56, 2.29, 1.84, 1.68], "Si100–H202": [1.48, 1.47, 1.47, 2.09, 3.19, 3.1, 3.09]}}}, "hydrogen's_vibrations_in_r²SCAN": {"moving_atoms_with_all_others_held": ["H202"], "harmonic_modes_per_cm": {"start": [706, 811, 2202], "top": [581, 688, 1348], "end": [606, 632, 1499]}, "note": "The top's unstable mode needs atoms that are held here, so it isn't among these, and the top's zero-point term keeps a mode too many.", "zero_point_energy_to_add_eV": {"barrier": {"H": -0.068, "D": -0.048}, "reverse_barrier": {"H": -0.007, "D": -0.005}, "reaction_energy": {"H": -0.061, "D": -0.043}}}, "electrons_in_HSE06": {"gap of Ge, eV": 0.67, "start": {"iao_charges": {"H202": -0.13, "Si100": 1.2, "Ge8": 0.45, "Ge11": -0.07}, "hirshfeld_spins": {"Ge32": 0.01, "Ge23": 0.01, "Ge69": 0.01, "Ge18": 0.01}}, "top": {"iao_charges": {"H202": -0.08, "Si100": 1.26, "Ge8": 0.57, "Ge11": 0.0}, "hirshfeld_spins": {"Si100": 0.21, "Ge11": 0.21, "Ge8": 0.11, "Ge14": 0.06}, "localised orbitals over the valence edge of Ge": [{"eV": -0.29, "spin": "up", "filling": 1.0, "largest_shares": {"Si100": 0.14, "Ge11": 0.14, "Ge8": 0.09, "H202": 0.08}}, {"eV": 0.46, "spin": "up", "filling": 0.0, "largest_shares": {"Si100": 0.31, "Ge8": 0.15, "Ge11": 0.08, "O150": 0.05}}]}, "end": {"iao_charges": {"H202": -0.11, "Si100": 1.07, "Ge8": 0.65, "Ge11": 0.11}, "hirshfeld_spins": {"Si100": 0.53, "Ge8": 0.1}, "localised orbitals over the valence edge of Ge": [{"eV": -0.91, "spin": "up", "filling": 1.0, "largest_shares": {"Si100": 0.14, "Ge14": 0.06, "Ge8": 0.06, "O150": 0.03}}, {"eV": 0.53, "spin": "down", "filling": 0.0, "largest_shares": {"Ge11": 0.11, "Si100": 0.11, "Ge8": 0.1, "H202": 0.09}}]}}, "ends_in_HSE06": {"start": [{"atom": "H202", "bonds_angstrom": {"Si100": 1.477}}, {"atom": "Si100", "bonds_angstrom": {"H202": 1.477, "O150": 1.604, "O140": 1.623, "Ge8": 2.378}, "bond_angles_degrees": [91.2, 110.4, 110.7, 112.9, 113.2, 117.3]}, {"atom": "Ge8", "bonds_angstrom": {"O145": 1.795, "Si100": 2.378, "Ge14": 2.447, "Ge11": 2.546}, "bond_angles_degrees": [100.0, 103.7, 111.0, 112.0, 113.1, 116.5]}, {"atom": "Ge11", "bonds_angstrom": {"Ge3": 2.443, "Ge19": 2.465, "Ge24": 2.505, "Ge8": 2.546}, "bond_angles_degrees": [94.4, 107.2, 107.6, 112.1, 115.8, 118.0]}], "end": [{"atom": "H202", "bonds_angstrom": {"Ge11": 1.672, "Ge8": 1.771}, "bond_angles_degrees": [162.8]}, {"atom": "Si100", "bonds_angstrom": {"O150": 1.607, "O140": 1.617, "Ge8": 2.409}, "bond_angles_degrees": [90.1, 110.4, 113.5]}, {"atom": "Ge8", "bonds_angstrom": {"O145": 1.754, "H202": 1.771, "Si100": 2.409, "Ge14": 2.463}, "bond_angles_degrees": [94.2, 97.5, 104.6, 111.7, 116.5, 125.3]}, {"atom": "Ge11", "bonds_angstrom": {"H202": 1.672, "Ge3": 2.423, "Ge19": 2.446, "Ge24": 2.468}, "bond_angles_degrees": [100.8, 101.9, 109.5, 110.7, 115.1, 117.6]}]}, "near_atoms_in_HSE06_angstrom": {"start": {"H202": [-0.97, -1.01, -3.08], "Ge8": [-0.8, 0.86, -0.48], "Ge11": [0.53, -0.67, 1.06], "O132": [2.26, 0.67, -1.26], "O145": [0.19, 2.18, -1.18], "O150": [-2.56, -1.36, -1.1], "Si100": [-1.94, -0.35, -2.18], "Ge3": [1.84, -2.46, 0.04], "Ge14": [-2.2, 2.01, 1.17], "Si118": [1.61, 2.01, -1.94], "Ge19": [2.03, 0.58, 2.55], "O187": [2.84, -1.93, -1.32], "Ge24": [-0.83, -2.23, 2.48], "O155": [0.68, -3.55, -0.7], "Ge7": [-3.72, -2.39, -0.29], "O140": [-3.06, 0.45, -3.04], "Ge5": [-3.95, 3.21, -0.05], "O183": [-2.41, -3.93, -2.78], "O148": [-3.37, 3.97, -1.52], "O188": [1.41, 0.0, -5.49], "O165": [-4.63, -3.09, -1.64], "O133": [0.12, -2.29, -5.27], "Si113": [-3.48, 0.4, -4.61], "O192": [-3.05, -1.04, -5.17], "O198": [-2.59, 1.52, -5.36], "Si130": [-0.65, -3.69, -5.53], "O168": [-2.24, -3.49, -5.57]}, "top, those over 0.1 Å from the start": {"H202": [0.0, 0.0, 0.0], "Ge8": [-0.89, 1.22, -0.65], "Ge11": [0.73, -0.91, 1.39], "O132": [2.15, 0.78, -1.33], "O145": [0.12, 2.41, -1.47], "O150": [-2.56, -1.23, -1.11], "Si100": [-2.25, -0.08, -2.14], "Ge3": [1.93, -2.52, 0.06], "Ge14": [-2.21, 2.13, 1.24], "Si118": [1.61, 2.14, -2.07], "Ge19": [2.14, 0.62, 2.66], "O187": [2.77, -1.82, -1.32], "Ge24": [-0.83, -2.33, 2.62], "O140": [-3.4, 0.39, -3.13], "Si113": [-3.6, 0.36, -4.76]}, "end, those over 0.1 Å from the start": {"H202": [-0.09, -0.01, 0.15], "Ge8": [-1.05, 1.21, -0.71], "Ge11": [0.7, -0.86, 1.34], "O132": [2.14, 0.71, -1.29], "O145": [0.13, 2.34, -1.34], "O150": [-2.44, -1.31, -1.07], "Si100": [-1.97, -0.37, -2.28], "Ge14": [-2.23, 2.12, 1.24], "Ge19": [2.11, 0.66, 2.64], "Ge24": [-0.87, -2.3, 2.58], "O140": [-3.19, 0.29, -3.1], "O165": [-4.56, -3.01, -1.67], "Si113": [-3.53, 0.34, -4.7], "O192": [-3.03, -1.06, -5.3]}}, "other_routes_in_r²SCAN": ["Its top lies 0.21 eV under the given one's, and in it Si100–O184 also forms."], "run_times": ["r²SCAN relaxation in our DFT code (201 atoms): 65 s on 16 vCPUs (AMD EPYC).", "r²SCAN single point with a search for lower states in our DFT code, 4 runs (201 atoms): 143 to 929 s each on 16 vCPUs (AMD EPYC, Intel Xeon).", "sketches of the reaction's routes from a model of springs: 4 s on 2 vCPUs (AMD EPYC).", "searches for saddles and their ends with a learned potential, and not DFT (201 atoms): 24 s on one shared H100.", "r²SCAN single point in our DFT code, 2 runs (201 atoms): 191 to 277 s each on 16 vCPUs (Intel Xeon).", "r²SCAN relaxation of a reaction's end in our DFT code, 4 runs (201 atoms): 225 to 432 s each on 16 vCPUs (AMD EPYC, Intel Xeon).", "search of the reaction's routes with the learned potential PET-MAD (201 atoms): 631 s on 16 vCPUs (AMD EPYC).", "r²SCAN elastic band in our DFT code, 2 runs (201 atoms): 2,857 to 8,020 s each on 32 vCPUs (Intel Xeon).", "HSE06 relaxation in our DFT code (201 atoms): 404 s on 16 vCPUs (AMD EPYC).", "HSE06 single point with a search for lower states in our DFT code (201 atoms): 45 s on one H200.", "HSE06 relaxation of a reaction's end in our DFT code (201 atoms): 652 s on 32 vCPUs (Intel Xeon).", "HSE06 relaxation of a reaction's end in our DFT code (201 atoms): 26 s on one H100.", "HSE06 elastic band in our DFT code (201 atoms): 500 s on one H100.", "HSE06 single point with a search for lower states in our DFT code, 3 runs (201 atoms): 44 to 65 s each on one H100.", "HISS single point with a search for lower states in our DFT code, 3 runs (201 atoms): 54 to 92 s each on one H100.", "HISS single point with a search for lower states in our DFT code (201 atoms): 64 s on one H200.", "r²SCAN displacements of hydrogen in our DFT code, 3 runs (201 atoms): 632 to 694 s each on 16 vCPUs (AMD EPYC, Intel Xeon 6975P-C)."]}